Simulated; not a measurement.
{"material": "amorphous SiO₂/largely crystalline HfO₂ with an oxide layer of 50% La and 50% Mg", "family": "dipole layers between amorphous silica and largely crystalline hafnia", "design": {"dopant": "La", "codopant": "Mg", "share": 50}, "added_cations_1e14_per_cm2": {"La": 3.63, "Mg": 3.63}, "method": "Learned potentials made this structure. NEP89 quenched the two films, and PET-MAD relaxed them, and then, with every mass set to 25 u, melted the middle of the stack at 5000 K, held it at 3200 K for 4.5 ps, cooled it to 1400 K in 9 ps and then to 100 K, and relaxed it. r²SCAN at 500 eV (PAW, Γ point, dipole correction) then relaxed it for up to 12 steps, towards 0.12 eV/Å. Atoms tagged 0 stayed where the potentials put them, and those tagged 2 moved as one body. The undoped stacks' and crystalline oxides' values were calculated beforehand in the DFT code, with the same PAW files. A threshold shift is the vacuum step of a blank, which is the same stack with a layer of HfO₂, less this stack's.", "check_against_measurements": "This method missed its check: for six elements, differences between mean shifts were 0.32 V off, where 0.25 was allowed and predicting no change gives 0.44. That supports a large change's direction, and not its size. The other quantities are unchecked.", "limits": "There is no silicon channel, gate metal or fixed charge, and the layer was put at the interface by hand. The potentials have no explicit long-range electrostatics. PET-MAD's energies favour large dipoles more than r²SCAN's do, so it probably exaggerates differences between layers. The slab's free faces can set its gap. The melt's height is fixed by an assumed volume for each oxide, which the added thickness mostly repeats.", "note": "This is one small glass. Its step scatters from glass to glass by 0.6 to 1.2 V, depending on the layer, so only the mean of many is a prediction. A state's shares are as the DFT code divides it among the atoms, and another division would give other shares.", "zero_of_the_shifts": "The blank only adds HfO₂ to HfO₂, which should shift nothing, yet its vacuum step lies 0.26 ± 0.05 V from that of the stack with no layer, for an unknown cause. So the zero of these shifts is unsure by about that much, and those from the blank were mostly more negative than the measured ones.", "threshold_shift_of_all_cells_V": {"mean": -0.512, "standard_error": 0.077, "cells": 128, "mean_from_the_stack_with_no_layer": -0.247}, "r2SCAN": {"vacuum_step_hafnia_less_silica_eV": -2.938, "slab_gap_eV": 2.599, "highest_filled_state_shares": {"O": 0.95, "Si": 0.04, "Hf": 0.0, "La": 0.0, "Mg": 0.01}, "lowest_empty_state_shares": {"O": 0.39, "Si": 0.0, "Hf": 0.6, "La": 0.0, "Mg": 0.0}, "threshold_shift_V": 1.97, "largest_force_left_eV_per_angstrom": 0.115, "dopants": {"La": {"effective_coordination_number": 5.42, "oxygen_bond_angstrom": 2.395, "share_of_its_oxygens_on_Si": 0.35, "share_of_its_oxygens_on_Hf": 0.6}, "Mg": {"effective_coordination_number": 3.73, "oxygen_bond_angstrom": 2.008, "share_of_its_oxygens_on_Si": 0.53, "share_of_its_oxygens_on_Hf": 0.4}}, "Si_O_Si_bridges": 42, "oxygens_on_one_Si": 12, "O_O_bonds": 0}, "structure_from_the_learned_potentials": {"cell_angstrom": [10.5, 10.5, 29.0], "elements": "O O O Si O O Si O O Si Si Si O O Si Si O Si O Si O Si Si Si O O Si O Si O O O Si Si O O Si O O Si O O Si O O O O O O O O O O Si O Si Si O O Si O O O O O O O O Si O O O O Hf Hf O O O O O O O O Hf Hf O O Hf O O O Hf O O O O Hf Hf O O O O Hf O Hf O O O Hf O Hf Hf O O O O O Hf Hf Hf O O O Hf Hf O O Hf O Hf O O O Hf O Hf O O O O Hf O Hf O O La Mg Mg La O O O O Mg Mg La O O O O O La", "tags": "011011110011110001000010000011011101011110111101000011001110011110001010212112212221211212111111112222111222212212111221122122111222221121122211111111111111111111", "positions_angstrom": [[9.99, 1.163, 5.433], [7.626, 2.812, 12.644], [4.188, 9.37, 12.278], [6.334, 0.602, 7.223], [10.242, 8.195, 9.348], [8.827, 7.744, 11.725], [8.27, 4.089, 11.849], [9.598, 1.154, 13.136], [8.33, 4.993, 7.926], [7.31, 4.896, 9.19], [10.314, 1.614, 9.286], [3.631, 7.66, 9.338], [7.538, 10.352, 11.337], [0.787, 2.642, 10.146], [10.016, 8.405, 7.814], [2.273, 7.023, 7.043], [2.165, 5.665, 6.145], [7.529, 6.858, 11.501], [5.89, 4.426, 8.509], [10.462, 2.546, 6.222], [2.137, 4.033, 8.214], [7.879, 7.685, 6.0], [4.712, 7.812, 12.262], [8.198, 4.75, 6.309], [9.816, 9.944, 7.313], [5.176, 10.099, 6.671], [4.969, 8.501, 6.893], [7.59, 0.715, 6.204], [4.192, 1.701, 10.714], [7.205, 6.324, 9.979], [8.616, 7.689, 7.437], [5.764, 1.529, 10.315], [0.896, 4.941, 12.216], [8.425, 2.022, 13.816], [2.608, 6.528, 8.568], [7.861, 3.875, 10.304], [9.007, 10.452, 5.988], [1.615, 4.036, 13.324], [3.505, 3.092, 10.227], [7.272, 0.722, 10.06], [5.39, 0.347, 14.085], [3.49, 7.952, 6.448], [6.2, 0.65, 15.413], [0.854, 6.538, 12.543], [8.752, 1.502, 9.731], [3.988, 1.595, 12.358], [8.546, 9.016, 5.236], [9.87, 4.27, 12.059], [6.987, 0.029, 8.588], [0.841, 7.789, 7.092], [8.214, 6.169, 5.466], [1.482, 3.083, 5.861], [4.029, 7.216, 10.872], [4.081, 0.206, 13.199], [6.249, 7.796, 6.155], [5.566, 3.624, 7.11], [2.028, 3.66, 9.78], [6.022, 9.883, 16.371], [0.623, 0.237, 9.511], [2.477, 4.132, 6.629], [10.492, 2.224, 7.805], [7.579, 5.453, 12.387], [1.255, 9.375, 11.645], [2.556, 8.855, 9.393], [2.817, 0.188, 17.909], [5.664, 2.043, 7.423], [4.088, 3.887, 6.482], [4.992, 8.235, 8.482], [1.862, 10.023, 10.247], [6.736, 4.058, 6.062], [1.639, 4.91, 10.748], [9.41, 3.754, 5.879], [3.618, 0.442, 21.75], [9.054, 0.651, 19.564], [2.205, 5.699, 22.235], [9.837, 5.868, 16.221], [7.708, 6.756, 15.0], [8.826, 2.2, 23.715], [8.828, 9.196, 23.716], [2.791, 7.555, 17.945], [1.09, 0.449, 21.95], [6.341, 3.95, 21.95], [0.768, 9.2, 23.762], [6.332, 5.642, 18.246], [10.122, 0.448, 23.342], [0.877, 8.264, 16.211], [7.983, 4.097, 17.821], [2.206, 9.199, 22.235], [8.217, 1.112, 17.808], [8.827, 5.7, 23.717], [2.43, 5.742, 20.11], [8.931, 3.929, 19.685], [10.23, 2.424, 19.513], [8.794, 3.243, 14.848], [4.923, 5.885, 19.665], [5.57, 0.855, 18.861], [1.466, 9.128, 17.963], [6.558, 2.275, 18.018], [8.869, 7.443, 21.758], [3.576, 9.197, 23.708], [8.87, 0.444, 21.759], [0.768, 2.2, 23.763], [8.156, 4.883, 15.781], [2.482, 9.196, 20.079], [9.32, 7.846, 15.608], [6.342, 0.451, 21.95], [3.617, 3.946, 21.752], [1.089, 3.949, 21.947], [4.87, 7.449, 23.337], [0.092, 0.047, 18.45], [7.458, 9.2, 22.243], [2.204, 2.2, 22.235], [8.043, 9.24, 19.813], [6.016, 2.199, 23.763], [5.124, 8.983, 19.48], [5.516, 7.359, 17.338], [2.906, 2.163, 19.985], [4.869, 0.448, 23.336], [10.122, 3.948, 23.341], [3.641, 4.125, 19.62], [10.126, 5.466, 19.411], [1.091, 7.448, 21.949], [6.343, 7.45, 21.952], [3.775, 7.498, 19.649], [4.87, 3.949, 23.336], [6.016, 5.699, 23.764], [5.888, 2.029, 16.173], [6.665, 8.91, 17.97], [7.62, 5.604, 20.133], [7.456, 2.2, 22.242], [3.575, 2.197, 23.706], [3.576, 5.7, 23.707], [0.769, 5.698, 23.762], [10.122, 7.448, 23.341], [2.729, 0.048, 14.077], [9.048, 7.246, 19.681], [3.619, 7.445, 21.75], [5.396, 3.745, 18.687], [9.903, 8.875, 14.047], [8.867, 3.947, 21.759], [7.457, 5.7, 22.244], [6.016, 9.201, 23.763], [3.871, 0.28, 19.622], [0.204, 7.891, 18.91], [6.204, 5.1, 16.26], [1.209, 1.87, 13.694], [8.928, 9.652, 12.435], [5.675, 6.836, 15.293], [1.767, 8.35, 13.815], [4.3, 7.242, 13.741], [8.521, 9.188, 16.752], [7.754, 0.859, 14.819], [0.435, 1.42, 15.831], [9.268, 0.453, 16.266], [0.143, 7.644, 11.033], [1.183, 5.908, 17.744], [2.559, 4.061, 17.948], [7.657, 2.242, 20.088], [6.295, 7.709, 12.102], [3.107, 0.58, 10.274], [7.826, 7.12, 18.121], [1.37, 2.049, 17.803]]}, "structure_after_r2SCAN": {"cell_angstrom": [10.5, 10.5, 29.0], "elements": "O O O Si O O Si O O Si Si Si O O Si Si O Si O Si O Si Si Si O O Si O Si O O O Si Si O O Si O O Si O O Si O O O O O O O O O O Si O Si Si O O Si O O O O O O O O Si O O O O Hf Hf O O O O O O O O Hf Hf O O Hf O O O Hf O O O O Hf Hf O O O O Hf O Hf O O O Hf O Hf Hf O O O O O Hf Hf Hf O O O Hf Hf O O Hf O Hf O O O Hf O Hf O O O O Hf O Hf O O La Mg Mg La O O O O Mg Mg La O O O O O La", "tags": "011011110011110001000010000011011101011110111101000011001110011110001010212112212221211212111111112222111222212212111221122122111222221121122211111111111111111111", "positions_angstrom": [[9.99, 1.163, 5.433], [7.724, 2.817, 12.567], [4.272, 9.365, 12.168], [6.334, 0.602, 7.223], [10.251, 8.244, 9.353], [8.921, 7.727, 11.712], [8.342, 4.116, 11.795], [9.789, 1.2, 12.852], [8.33, 4.993, 7.926], [7.31, 4.896, 9.19], [10.356, 1.626, 9.283], [3.649, 7.643, 9.314], [7.575, 10.348, 11.308], [0.837, 2.643, 10.169], [10.016, 8.405, 7.814], [2.273, 7.023, 7.043], [2.165, 5.665, 6.145], [7.611, 6.864, 11.481], [5.89, 4.426, 8.509], [10.462, 2.546, 6.222], [2.137, 4.033, 8.214], [7.879, 7.685, 6.0], [4.802, 7.807, 12.174], [8.198, 4.75, 6.309], [9.816, 9.944, 7.313], [5.176, 10.099, 6.671], [4.969, 8.501, 6.893], [7.59, 0.715, 6.204], [4.266, 1.736, 10.636], [7.23, 6.322, 9.982], [8.616, 7.689, 7.437], [5.84, 1.586, 10.285], [0.969, 4.981, 12.196], [8.651, 2.025, 13.622], [2.608, 6.528, 8.568], [7.927, 3.88, 10.265], [9.007, 10.452, 5.988], [1.699, 4.054, 13.276], [3.545, 3.13, 10.223], [7.317, 0.731, 10.037], [5.693, 0.316, 13.808], [3.49, 7.952, 6.448], [6.472, 0.641, 15.151], [0.957, 6.573, 12.529], [8.801, 1.499, 9.729], [4.054, 1.592, 12.282], [8.546, 9.016, 5.236], [9.931, 4.36, 12.017], [6.987, 0.029, 8.588], [0.841, 7.789, 7.092], [8.214, 6.169, 5.466], [1.482, 3.083, 5.861], [4.078, 7.182, 10.835], [4.279, 0.201, 13.099], [6.249, 7.796, 6.155], [5.566, 3.624, 7.11], [2.062, 3.68, 9.772], [6.276, 9.904, 16.14], [0.694, 0.263, 9.458], [2.477, 4.132, 6.629], [10.492, 2.224, 7.805], [7.626, 5.451, 12.38], [1.355, 9.477, 11.607], [2.589, 8.846, 9.38], [3.154, 0.239, 17.6], [5.664, 2.043, 7.423], [4.088, 3.887, 6.482], [4.992, 8.235, 8.482], [1.942, 10.066, 10.181], [6.736, 4.058, 6.062], [1.68, 4.944, 10.717], [9.41, 3.754, 5.879], [3.985, 0.496, 21.412], [9.385, 0.708, 19.213], [2.572, 5.752, 21.897], [10.101, 5.886, 15.91], [7.924, 6.847, 14.784], [9.193, 2.254, 23.377], [9.195, 9.25, 23.378], [3.132, 7.606, 17.6], [1.457, 0.503, 21.612], [6.708, 4.004, 21.612], [1.135, 9.254, 23.424], [6.669, 5.674, 17.98], [10.489, 0.502, 23.004], [1.13, 8.26, 15.985], [8.295, 4.132, 17.511], [2.573, 9.252, 21.898], [8.525, 1.16, 17.487], [9.194, 5.754, 23.379], [2.777, 5.81, 19.773], [9.293, 3.966, 19.344], [10.58, 2.455, 19.175], [9.048, 3.225, 14.656], [5.273, 5.919, 19.407], [5.9, 0.962, 18.582], [1.803, 9.176, 17.686], [6.882, 2.345, 17.672], [9.236, 7.497, 21.42], [3.943, 9.25, 23.37], [9.237, 0.498, 21.421], [1.134, 2.253, 23.425], [8.414, 4.933, 15.455], [2.826, 9.236, 19.748], [9.546, 7.882, 15.382], [6.709, 0.505, 21.612], [3.983, 4.0, 21.414], [1.455, 4.002, 21.609], [5.236, 7.502, 22.999], [0.403, 0.09, 18.083], [7.825, 9.254, 21.905], [2.571, 2.254, 21.897], [8.373, 9.283, 19.518], [6.382, 2.253, 23.425], [5.459, 9.072, 19.216], [5.811, 7.39, 17.151], [3.226, 2.222, 19.668], [5.236, 0.502, 22.998], [10.489, 4.002, 23.003], [3.959, 4.178, 19.282], [10.461, 5.513, 19.043], [1.458, 7.502, 21.611], [6.71, 7.504, 21.614], [4.146, 7.543, 19.291], [5.236, 4.002, 22.998], [6.383, 5.752, 23.426], [6.14, 2.04, 15.868], [6.994, 8.953, 17.706], [7.979, 5.638, 19.814], [7.823, 2.254, 21.904], [3.941, 2.251, 23.368], [3.943, 5.754, 23.369], [1.136, 5.751, 23.424], [10.488, 7.502, 23.003], [3.006, 0.069, 14.079], [9.398, 7.287, 19.351], [3.985, 7.498, 21.412], [5.716, 3.791, 18.388], [10.1, 9.017, 13.908], [9.234, 4.001, 21.421], [7.824, 5.753, 21.906], [6.383, 9.255, 23.425], [4.213, 0.344, 19.3], [0.568, 7.948, 18.659], [6.477, 5.124, 16.008], [1.444, 1.826, 13.346], [9.063, 9.701, 12.294], [5.895, 6.854, 15.081], [2.0, 8.414, 13.677], [4.39, 7.249, 13.655], [8.792, 9.233, 16.542], [8.034, 0.822, 14.6], [0.718, 1.449, 15.52], [9.596, 0.439, 15.969], [0.23, 7.644, 10.998], [1.506, 5.969, 17.372], [2.888, 4.12, 17.607], [8.012, 2.304, 19.763], [6.384, 7.725, 12.072], [3.197, 0.611, 10.169], [8.172, 7.147, 17.806], [1.719, 2.084, 17.43]]}, "run_times": ["melt and quench of 2 cells with the learned potential PET-MAD, 64 runs (162 atoms): 2,331 to 4,431 s each on 4 vCPUs (AMD EPYC, Intel Xeon).", "r²SCAN relaxation, 128 runs (162 atoms): 132 to 919 s each on 16 vCPUs (AMD EPYC, Intel Xeon).", "HSE06 single point, 4 runs (162 atoms): 407 to 680 s each on 16 vCPUs (AMD EPYC, Intel Xeon)."]}